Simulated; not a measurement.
{"formula": "Fr2CaI2Cl2", "space_group": "I4/mmm", "property": "refractive index and optical absorption", "method": {"name": "r²SCAN+rVV10 by independent particles, moved to HSE06's gap, without excitons, local fields, phonons or spin–orbit coupling", "program": "dft", "known_error": "In our tests on 54 crystals with direct gaps over 1.2 eV, it missed the refractive index measured below the gap by 3% on average, while Abbe numbers were about a quarter too high, and absorption near the edge was often only half the measured."}, "notes": ["If p, d or f levels of I form a band edge, spin–orbit coupling mixes them, which can shrink the spread between polarisations.", "The onsets rest on HSE06's gap, which is too narrow in such halides, and leave out excitons, which lower a real edge and so take back part of that error. In our tests on five, that gap lay from 1.5 eV under the measured edge of absorption to 0.3 above it.", "The remaining notes are on the crystal's structure and ground state.", "Nearly all the compounds of Fr from which the hull is built are copies of like elements' compounds, so a missing competing phase is likelier than usual.", "The gap of a halide in r²SCAN+rVV10 is typically 25 to 35% too narrow, by our tests.", "With spin–orbit coupling a gap in r²SCAN+rVV10 is usually too narrow, so it needn't be nearer the real one than the gap without."], "caution": "Some of these results are doubtful; see the notes after them.", "structure": {"cell": {"a": 5.485, "c": 19.085}, "sites": [["Fr", "4e", 0, 0, 0.3679], ["Ca", "2a", 0, 0, 0], ["I", "4e", 0, 0, 0.1637], ["Cl", "4c", 0, 0.5, 0]], "relaxed_in": "r²SCAN+rVV10", "starting_structure": "a guess, made by putting other elements into another crystal's structure, with its cell estimated from like compounds, by learned potentials and a fit to DFT's volumes"}, "values": {"refractive_index_at_long_wavelengths": 1.78, "electronic_permittivity": 3.16, "refractive_index_at_589_nm": 1.81, "refractive_index_at_589_nm_by_polarisation": {"across c": 1.81, "along c": 1.83}, "birefringence_at_long_wavelengths": 0.023, "birefringence_at_589_nm": 0.027, "abbe_number": 31, "onset_of_direct_absorption_at_1_per_μm_eV": 5.25, "onset_above_band_gap_eV": 0.05, "onset_of_direct_absorption_at_10_per_μm_eV": 5.7, "direct_absorption_at_589_nm_per_μm": 0, "efficiency_of_an_ideal_solar_cell_0.5_μm_thick_by_direct_absorption_percent": 0.0}, "ground_state": {"method": "r²SCAN+rVV10", "program": "dft", "energy_above_hull_meV_per_atom": 0, "magnetic_order": "none"}, "notes_on_the_results": {"notes": ["Every transition is moved up by 0.47 eV, which makes the least direct gap 5.20 eV, as in HSE06. That is also its band gap.", "The transition across r²SCAN+rVV10's least direct gap, at Γ, is allowed: its Kane energy 2|p|²/m is 5.04 eV, as a mean over polarisations (7.6 across c and 0.00 along c). That is summed over the 2 transitions within about 0.03 eV of the lowest.", "Some polarisation reaches 1 per μm at 5.22 eV, and at 5.40 eV all of them do, a spread of 0.17 eV. By axis, it is first reached at 5.22 eV across c and 5.40 eV along c.", "Up to 12 eV, the mean ε₂, smoothed by 0.1 eV, has peaks of 3.2 at 6.2 eV and 5.7 at 7.6 eV.", "Spin–orbit coupling, which is left out, narrows the least direct gap by 0.39 eV, and may move the onsets by as much."]}, "run_times": {"this_property": ["HSE06 single point with band energies (7 atoms, 25 k-points, bands at 5 k-points): 25 s on 16 vCPUs (Intel Xeon).", "r²SCAN+rVV10 single point with independent-particle optics, 2 runs (7 atoms, 75 k-points): 46 s (1 k-point for the optics, 31 empty bands) and 3.2 min (54 empty bands, k·p interpolation between the k-points) on 4 vCPUs (Intel Xeon).", "Together these used 23 vCPU-minutes."]}}